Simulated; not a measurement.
{"formula": "Pd13Ag3", "space_group": "Amm2", "property": "relaxed structure and formation energy", "method": {"name": "r²SCAN", "program": "dft", "known_error": "On alloys and other crystals with few anions or none in our tests, it missed measured formation enthalpies by 0.05 eV per atom and volumes by 1.5% on average. Its competing phases and elements may have used any of our builds. Put on one zero, their energies agreed within 0.13 meV per atom in nine of ten, but about one magnetic run in fifty ended in another state."}, "notes": ["A learned potential took the relaxation's first steps, and DFT finished it. No distortion of lower symmetry was looked for, except any that an order of spins or orbitals brings, so the crystal may be unstable against one.", "The hull is built from a list of measured and predicted phases of these elements, in the same method. Most of those were relaxed by a learned potential and then loosely by DFT, which in a few left the potential's cell as it was.", "In our tests the cohesive energies of 22 transition metals missed by 0.4 eV per atom on average, and a compound carries its elements' errors in proportion.", "The states at the Fermi level are averaged over about 0.1 eV.", "A label such as Pd1 counts that element's sites, in the structure's order.", "The formation energy is relative to fcc Pd (ferromagnetic in r²SCAN, unlike the real metal; the moments lower that metal by about 10 meV per Pd atom) and fcc Ag.", "Our list of phases has no other structure of this formula, so none was compared."], "caution": "Some of these results are doubtful; see the notes after them.", "values": {"formation_energy_eV_per_atom": -0.014, "energy_above_hull_meV_per_atom": 15, "cohesive_energy_eV_per_atom": 3.88, "band_gap_eV": 0.0, "states_at_fermi_level_per_eV_per_atom": 1.21, "unenhanced_sommerfeld_coefficient_mJ_per_K2_per_mol_of_atoms": 2.84, "density_g_per_cm3": 11.55, "volume_Å3_per_atom": 15.34, "magnetic_order": "ferromagnetic", "kind_of_order_is_decided_in_this_method": true, "net_moment_μB_per_formula_unit": 3.46, "dimensions_of_bonding": 3, "is_polar": true, "nearest_neighbours_Å": {"Pd–Pd": 2.76, "Pd–Ag": 2.77}, "neighbours": {"Pd1, Pd2, Pd3 and Pd5": "10 Pd at 2.76 to 2.83 Å and 2 Ag at 2.79 to 2.81 Å [cuboctahedron]", "Pd4": "11 Pd (5 at 2.77, 4 at 2.78 and 2 at 2.80 Å) and 1 Ag at 2.79 Å [cuboctahedron]", "Pd6": "8 Pd at 2.76 to 2.82 Å and 4 Ag (1 at 2.77, 1 at 2.81 and 2 at 2.82 Å) [cuboctahedron]", "Pd7": "9 Pd at 2.77 to 2.80 Å and 3 Ag (1 at 2.78, 1 at 2.80 and 1 at 2.81 Å) [cuboctahedron]", "Ag1": "10 Pd (2 at 2.77, 2 at 2.79 and 6 at 2.81 Å) and 2 Ag at 2.78 Å [cuboctahedron]", "Ag2": "11 Pd at 2.78 to 2.82 Å and 1 Ag at 2.78 Å [cuboctahedron]"}, "lowest_mixture_of_other_formulas": [{"formula": "Pd", "share_of_atoms": 0.625}, {"formula": "PdAg", "space_group": "R-3m", "share_of_atoms": 0.375, "formation_energy_eV_per_atom": -0.076, "structure_is_from": "the Materials Project"}], "energy_above_that_mixture_meV_per_atom": 15}, "structure": {"cell": {"a": 7.871, "b": 7.919, "c": 7.876}, "sites": [["Pd", "2a", 0, 0, -0.0006], ["Pd", "2a", 0, 0, 0.4962], ["Pd", "2b", 0.5, 0, 0], ["Pd", "4c", 0.2495, 0, 0.2486], ["Pd", "4d", 0, 0.2462, 0.2486], ["Pd", "4e", 0.5, 0.246, 0.2484], ["Pd", "8f", 0.2484, 0.2476, 0.9983], ["Ag", "2b", 0.5, 0, 0.499], ["Ag", "4c", 0.249, 0, 0.7479]], "relaxed_in": "r²SCAN", "before_relaxation": {"source": "a calculated one from the Alexandria database", "space_group": "Amm2", "cell": {"a": 7.945, "b": 8.019, "c": 7.954}, "sites": [["Pd", "2a", 0, 0, 0], ["Pd", "2a", 0, 0, 0.496], ["Pd", "2b", 0.5, 0, 0.0004], ["Pd", "4c", 0.2494, 0, 0.2486], ["Pd", "4d", 0, 0.2465, 0.2487], ["Pd", "4e", 0.5, 0.2459, 0.2489], ["Pd", "8f", 0.2485, 0.2475, 0.9984], ["Ag", "2b", 0.5, 0, 0.4992], ["Ag", "4c", 0.2489, 0, 0.7481]]}}, "notes_on_the_results": {"notes": ["The relaxed crystal is itself among the listed phases, one from Alexandria.", "DFT often gives a metal weak moments that the real one lacks, so this one's may not be real."]}, "run_times": {"relaxation_and_ground_state": ["The learned potential PET-MAD, first guess at the structure, which DFT may not use (16 atoms): 14 s on 4 vCPUs (Intel Xeon).", "r²SCAN single point, 2 runs (16 atoms): 51 s (150 k-points, light settings) and 62 s (32 k-points, spin-polarised) on 4 vCPUs (Intel Xeon).", "r²SCAN single point, 11 runs (16 atoms): from 10 s (150 k-points, spin-polarised, light settings) to 78 s (392 k-points, spin-polarised) on 16 vCPUs, summing to 6.8 min.", "r²SCAN relaxation (16 atoms, 150 k-points, spin-polarised, 4 steps): 45 s on 16 vCPUs (Intel Xeon).", "r²SCAN single point with band energies (16 atoms, 392 k-points, bands at 154 k-points, spin-polarised): 2.2 min on 16 vCPUs (Intel Xeon).", "Together these used 2.7 vCPU-hours."]}}